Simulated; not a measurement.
{"fragment": "Al(dmap)(CH3)", "formula": "AlC6H15NO", "covered_by": "Al(CH3)*, 3 in the cell, or 3.2 a nm²", "abbreviations": {"dmap": "1-dimethylamino-2-propoxide, C5H12NO"}, "face": "NiAl(110)", "about": "Part of a network of reactions for the thermal atomic layer deposition of NiAl on itself. The slab was cut from the crystal at rev-vdW-DF2's lattice (a = 2.881 Å), and is 6.2 Å thick, with its lowest 50% of atoms held and Al and Ni outermost. In rev-vdW-DF2 it had the lowest surface energy of 8 endings of 5 low-index faces that aren't polar, each in its smallest cell, at chemical potentials midway between those of the film's equilibria with its two neighbouring solids. In rev-vdW-DF2's tests of this slab with Cl, CO and an adatom, a finer k-mesh than the energies' moved an energy of adsorption by up to 0.02 eV (1.2%), a wider cell (where the site was the same) by 0.01 eV (1.1%), and more held layers by 0.04 eV (2.9%), where the percentages are of those energies' mean size.", "method": "Plane-wave PAW DFT in our DFT code. rev-vdW-DF2 made the structures and vibrations, from starts that learned potentials proposed, and r²SCAN+rVV10, optB88-vdW and RPBE are single points on those structures. optB88-vdW is close kin to rev-vdW-DF2, so their agreement shows little. RPBE has no dispersion, so it binds large fragments too weakly, to the slab and to each other. A star marks what is adsorbed. Energies are electronic, with no zero-point energy unless they say so. PET-MAD ran with D3 dispersion. The slab is Al32Ni32, with its lowest 32 atoms held, in a cell of 0.94 nm² by 25 Å, with a dipole correction. Its k-mesh is 2×2 shifted for structures and 3×3 for energies, which are extrapolated from a Gaussian smearing of 0.2 eV. Each energy had a search for lower electronic states. rev-vdW-DF2's also tested for a magnet, and the other methods have spin only where it found one. In a bond or a structure the slab's atoms are marked (s) and the layer's (l), and z is from the slab's highest atom under the layer alone. Atoms count as bonded within 1.22 times the sum of their covalent radii plus 0.1 Å, and hollows of different stacking aren't told apart. Wavenumbers are with the slab held still, so by the reduced mass the stretch of a bond to one of its atoms is too low, by up to about half where that atom is much the lighter. The layer is held still too, so the stretch of a heavy atom's bond to one of its light atoms can be several times too low. The layer's copies are spectators, and whatever the equation names is added to them. Every structure has that same count, which stay whole on the slab but are arranged anew, and its energy is taken against the layer alone, as its own search arranged it, which needn't be the lowest way. What is added can squeeze the spectators into the rest of a small cell, which can cost more than on a wide face at this coverage. Only a metal atom that is added, bare or in a complex, may bond to spectators, and not if one of its ligands is their like. Any other bond to one counts as another species, and so as another step. Whether such a layer would form, or last at a process's temperature, isn't tested here.", "the_layer_alone_in_rev-vdW-DF2": {"copies_by_their_bonds": {"Al to 2 Al and 2 Ni": 3}}, "known_errors": ["Against 9 binding energies of H, O and small molecules on Ru, Rh and Ir, derived from measurements, the mean absolute error was 0.33 eV (29% of the mean size) in rev-vdW-DF2, 0.49 (43%) in r²SCAN+rVV10, 0.33 (29%) in optB88-vdW and 0.29 (25%) in RPBE. In rev-vdW-DF2, all of them were too strong. RPBE's error is mostly that of NH₃ and two alkanes, which it binds too weakly or not at all. In rev-vdW-DF2, 7 differences between them of over 0.2 eV (0.61 on average) were 25% off, and 100% had the right sign. So rev-vdW-DF2 missed our pass mark (0.2 eV and 25%, with differences under 50% off and 85% right in sign). Trends between faces are barely tested. No measured case had a halogen, a precursor or a large ligand, or was on Mo or a compound.", "In all 26 whole reactions that were checked against tabulated enthalpies (of metal halides, carbonyls and RuO₄), all four methods put the way from the gaseous precursor to the film too far uphill, by a mean 1.6 to 1.9 eV a molecule (47% to 57% of the mean size). Their spread doesn't show this error, and how it's shared among the steps is unknown.", "That check is of clean faces. Among spectators only two values were checked, water's binding among O on Ru and CO's barrier to burning among O on Rh (with 0.44 of a layer, against the measured 0.5), and the mean absolute error was 0.18 eV (20% of the mean size) in rev-vdW-DF2, 0.33 (37%) in r²SCAN+rVV10, 0.18 (21%) in optB88-vdW and 0.27 (30%) in RPBE. These are too few for a pass.", "A lower arrangement may exist. A fragment that is no step's reactant has seldom had such a start.", "Of 161 random states and tops on covered faces, a search twice as long from another seed found one lower by over 0.1 eV for 29 (18%), by 1.12 eV at most, and only a higher one for 25. It found one for 1 of the 2 that had none.", "In 14 random cases with no spin in the narrower cells, VASP's r²SCAN+rVV10 gave the saddles' heights over their two ends within 0.008 eV of this program's on average (1.0% of their mean size), and 0.04 eV at worst."], "search": "The learned potential PET-MAD relaxed 72 starts, and then 32 changes to the lowest. Some were set aside, as it bonded to a spectator (15 starts). Another learned potential relaxed the lowest again. DFT relaxed 5 of the proposed structures.", "reaction": "Al(solid) + 6 CH4(g) + H2O(g) + NH3(g) → Al(dmap)(CH3)* + 7 H2(g)", "its_energy_eV": {"covered": {"rev-vdW-DF2": 1.99, "r²SCAN+rVV10": 2.37, "optB88-vdW": 1.55, "RPBE": 5.49, "range": "3.94 eV, 138% of their mean size (0.82 eV without RPBE)", "signs": "agree"}, "clean": {"rev-vdW-DF2": 1.89, "r²SCAN+rVV10": 2.23, "optB88-vdW": 1.55, "RPBE": 4.64}}, "rise_from_the_clean_face_eV": {"rev-vdW-DF2": 0.1, "r²SCAN+rVV10": 0.14, "optB88-vdW": 0.0, "RPBE": 0.85, "range": "0.85 eV, 312% of their mean size (0.14 eV without RPBE)", "signs": "too near zero to tell"}, "in_rev-vdW-DF2": {"bonded": "Al to 1 Al and 1 Ni; O to 1 Al", "bonded_on_the_clean_face": "Al to 2 Al and 1 Ni; O to 1 Al", "bonds_to_the_slab_Å": {"Al1–Ni(s)": [2.4], "Al1–Al(s)": [2.88], "O12–Al(s)": [1.95]}, "own_bonds_Å": {"Al1–C2": 1.99, "C6–C10": 1.52, "Al1–O12": 1.87, "C10–O12": 1.44, "C10–C13": 1.52, "Al1–N16": 2.16, "C13–N16": 1.49, "N16–C17": 1.48, "N16–C21": 1.48}, "bader_charge_e": 0.28, "bader_charges_e": {"Al1": 2.05, "C2": -0.67, "C6": 0.01, "C10": 0.48, "O12": -1.43, "C13": 0.28, "N16": -1.1, "C17": 0.29, "C21": 0.27}, "work_function_eV": {"the_layer_alone": 4.27, "with_it": 3.22}, "to_the_nearest_spectators_Å": ["H20–H(l) 2.20", "H22–Al(l) 2.88", "H3–Al(l) 3.00"], "structure_Å": "Al1 0.00 0.00 2.13; C2 -0.90 -1.29 3.34; H3 -1.84 -1.59 2.84; H4 -0.32 -2.22 3.47; H5 -1.17 -0.92 4.34; C6 -1.64 3.54 3.43; H7 -2.09 4.04 2.56; H8 -1.29 4.32 4.12; H9 -2.41 2.94 3.93; C10 -0.47 2.68 2.99; H11 0.27 3.33 2.48; O12 -0.88 1.65 2.07; C13 0.19 1.96 4.16; H14 -0.58 1.41 4.72; H15 0.68 2.67 4.85; N16 1.18 0.97 3.66; C17 1.59 0.07 4.77; H18 0.72 -0.45 5.18; H19 2.08 0.66 5.56; H20 2.30 -0.67 4.38; C21 2.39 1.67 3.18; H22 3.10 0.92 2.80; H23 2.85 2.24 4.00; H24 2.14 2.34 2.34; Al(s) -1.07 1.79 0.14; Ni(s) -0.13 -0.58 -0.20; H(l) 2.78 -2.76 3.92; Al(l) 5.75 0.66 1.71; Al(l) -2.74 -4.20 1.66"}, "run_times": ["a search for a fragment's layers with the learned potential PET-MAD (119 atoms): 1,716 s on 16 vCPUs (AMD EPYC).", "anneals by molecular dynamics, and relaxations with a learned potential, and not DFT (79 atoms): 144 s on one shared H100.", "relaxations with a learned potential, and not DFT, 2 runs (79 to 103 atoms): 1 to 2 s each on one shared H100.", "rev-vdW-DF2 relaxation of a slab in our DFT code, 10 runs (79 to 103 atoms): 93 to 205 s each on 16 vCPUs (AMD EPYC, Intel Xeon).", "rev-vdW-DF2 single point on a slab in our DFT code, with a search for lower electronic states, 4 runs (79 to 103 atoms): 17 to 606 s each on 16 vCPUs (AMD EPYC, Intel Xeon).", "a search for a fragment's poses with the learned potential PET-MAD (88 atoms): 935 s on 16 vCPUs (AMD EPYC).", "a search for a fragment's poses among spectators with the learned potential PET-MAD (103 atoms): 607 s on 16 vCPUs (AMD EPYC).", "r²SCAN+rVV10 single point on a slab in our DFT code, with a search for lower electronic states, 2 runs (79 to 103 atoms): 84 to 89 s each on 16 vCPUs (AMD EPYC).", "optB88-vdW single point on a slab in our DFT code, with a search for lower electronic states, 2 runs (79 to 103 atoms): 45 to 55 s each on 16 vCPUs (AMD EPYC, Intel Xeon).", "RPBE single point on a slab in our DFT code, with a search for lower electronic states, 2 runs (79 to 103 atoms): 20 to 59 s each on 16 vCPUs (AMD EPYC, Intel Xeon).", "rev-vdW-DF2 force constants of an adsorbate by finite differences in our DFT code, 4 runs (103 atoms): 446 to 490 s each on 16 vCPUs (AMD EPYC, Intel Xeon)."]}